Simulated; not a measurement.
{"formula": "Sc8Ni3", "space_group": "C2/m", "property": "relaxed structure and formation energy", "method": {"name": "r²SCAN", "program": "dft", "known_error": "On magnetic metals in our tests, it missed measured formation enthalpies by 0.08 eV per atom and volumes by 2% on average. Its competing phases and elements may have used any of our builds. Put on one zero, their energies agreed within 0.13 meV per atom in nine of ten, but about one magnetic run in fifty ended in another state."}, "notes": ["A learned potential took the relaxation's first steps, and DFT finished it. No distortion of lower symmetry was looked for, except any that an order of spins or orbitals brings, so the crystal may be unstable against one.", "The hull is built from a list of measured and predicted phases of these elements, in the same method. Most of those were relaxed by a learned potential and then loosely by DFT, which in a few left the potential's cell as it was.", "In our tests the cohesive energies of 22 transition metals missed by 0.4 eV per atom on average, and a compound carries its elements' errors in proportion.", "The states at the Fermi level are averaged over about 0.1 eV.", "A label such as Sc1 counts that element's sites, in the structure's order.", "The formation energy is relative to hcp Sc (ferromagnetic in r²SCAN, unlike the real metal; the moments lower that metal by about 40 meV per Sc atom) and ferromagnetic fcc Ni.", "Our list of phases has no other structure of this formula, so none was compared."], "caution": "Some of these results are doubtful; see the notes after them.", "structure": {"cell": {"a": 15.67, "b": 4.658, "c": 6.208, "beta": 108.94}, "sites": [["Sc", "4i", 0.0963, 0, 0.4504], ["Sc", "4i", 0.1704, 0, 0.9726], ["Sc", "4i", 0.3024, 0, 0.6889], ["Sc", "4i", 0.4674, 0, 0.2105], ["Ni", "2a", 0, 0, 0], ["Ni", "4i", 0.3181, 0, 0.3005]], "relaxed_in": "r²SCAN", "before_relaxation": {"source": "a guess, made by putting other elements into another crystal's structure, and relaxing or resizing it with learned potentials", "space_group": "C2/m", "cell": {"a": 15.696, "b": 4.668, "c": 6.224, "beta": 108.95}, "sites": [["Sc", "4i", 0.0958, 0, 0.4528], ["Sc", "4i", 0.1713, 0, 0.973], ["Sc", "4i", 0.3026, 0, 0.6874], ["Sc", "4i", 0.4671, 0, 0.2123], ["Ni", "2a", 0, 0, 0], ["Ni", "4i", 0.32, 0, 0.2993]]}}, "values": {"formation_energy_eV_per_atom": -0.267, "energy_above_hull_meV_per_atom": 12, "cohesive_energy_eV_per_atom": 4.46, "band_gap_eV": 0.0, "states_at_fermi_level_per_eV_per_atom": 0.74, "unenhanced_sommerfeld_coefficient_mJ_per_K2_per_mol_of_atoms": 1.75, "density_g_per_cm3": 4.15, "volume_Å3_per_atom": 19.48, "magnetic_order": "ferromagnetic", "kind_of_order_is_decided_in_this_method": false, "net_moment_μB_per_formula_unit": 0.53, "dimensions_of_bonding": 3, "is_polar": false, "nearest_neighbours_Å": {"Sc–Ni": 2.5}, "neighbours": {"Sc1": "3 Ni (1 at 2.71 and 2 at 2.88 Å) and 10 Sc at 3.07 to 3.52 Å", "Sc2": "4 Ni (1 at 2.54, 1 at 2.73 and 2 at 2.92 Å) and 9 Sc at 3.07 to 3.52 Å", "Sc3": "3 Ni (1 at 2.50 and 2 at 3.01 Å) and 10 Sc at 3.07 to 3.46 Å", "Sc4": "3 Ni (1 at 2.57 and 2 at 2.80 Å) and 10 Sc at 3.10 to 3.49 Å", "Ni1": "8 Sc (2 at 2.71, 2 at 2.73 and 4 at 2.80 Å) [cube]", "Ni2": "9 Sc at 2.50 to 3.01 Å"}, "lowest_mixture_of_other_formulas": [{"formula": "Sc3Ni", "space_group": "Pnma", "share_of_atoms": 0.727, "formation_energy_eV_per_atom": -0.257, "structure_is_by_analogy": true}, {"formula": "Sc2Ni", "space_group": "Pnma", "share_of_atoms": 0.273, "formation_energy_eV_per_atom": -0.337, "structure_is_by_analogy": true}], "energy_above_that_mixture_meV_per_atom": 12}, "notes_on_the_results": {"notes": ["The relaxed crystal is itself among the listed phases, one built by analogy with a form of Sc₈CoNi₂.", "The magnetic order is undecided, since the lowest states are too close to rank with confidence. DFT often gives a metal weak moments that the real one lacks, so this one's may not be real."]}, "run_times": {"relaxation_and_ground_state": ["The learned potential PET-OMat, first guess at the structure, which DFT may not use (11 atoms): 10 s on 4 vCPUs (AMD EPYC).", "r²SCAN single point, 2 runs (11 atoms): 14 s (160 k-points, light settings) and 28 s (48 k-points, spin-polarised) on 4 vCPUs (AMD EPYC).", "r²SCAN single point, 12 runs: from 14 s (11 atoms, 432 k-points) to 1.7 min (22 atoms, 120 k-points, spin-polarised, light settings) on 16 vCPUs (AMD EPYC), summing to 8.8 min.", "r²SCAN relaxation, 2 runs (11 atoms, 200 k-points): 16 s (4 steps) and 41 s (spin-polarised, 5 steps) on 16 vCPUs (AMD EPYC).", "r²SCAN single point with band energies (11 atoms, 432 k-points, bands at 338 k-points, spin-polarised): 58 s on 16 vCPUs (AMD EPYC).", "Together these used 2.9 vCPU-hours."]}}